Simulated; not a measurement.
{"formula": "Ba2Pd3AgGe4", "space_group": "P-4m2", "property": "optical response and colour of a metal", "method": {"name": "r²SCAN", "program": "dft", "known_error": "In our tests on 21 metals, its reflectance near 633 nm missed the measured one by 4 percentage points in the median, but by 19 to 28 in copper, TiN and AuAl₂, and in an earlier test by 38 in VN."}, "notes": ["The spectrum is that of independent particles, without local fields or spin–orbit coupling. The free electrons' damping isn't calculated, but taken as 0.1 eV. The transitions between bands are smeared by 0.1 eV, and their lifetimes, which would smooth peaks and dips, are left out.", "A reflectance is a flat surface's at normal incidence, and the colour is that of its mirror reflection in daylight. They and ε are means over polarisations. The film is free-standing and has that mean ε, and the sunlight is AM1.5G. The sphere is far smaller than the wavelength, and a value for a range is a mean over photon energy.", "The lowest plasmon is taken as the first energy at which ε₁ rises through zero with an ε₂ under 2, or under 5 if that zero is sharp. The strongest peak of energy loss can lie far higher. Over 8 eV ε₁ often grazes zero, so the plasmon can be many eV wide, and another zero could have counted. Its energy hasn't been tested against measurement."], "structure": {"cell": {"a": 4.552, "c": 10.386}, "sites": [["Ba", "2g", 0, 0.5, 0.2544], ["Pd", "1a", 0, 0, 0], ["Pd", "2g", 0, 0.5, 0.6194], ["Ag", "1b", 0.5, 0.5, 0], ["Ge", "1c", 0.5, 0.5, 0.5], ["Ge", "1d", 0, 0, 0.5], ["Ge", "2g", 0, 0.5, 0.8739]], "relaxed_in": "r²SCAN", "starting_structure": "a calculated one from the Alexandria database"}, "values": {"unscreened_plasma_energy_of_free_electrons_eV": 4.32, "least_unscreened_plasma_energy_over_polarisations_eV": 2.9, "polarisation_of_plasmon_and_onset": "across c", "lowest_plasmon_eV": 11.96, "interband_onset_eV": null, "reflectance_percent": {"450 nm": 40, "550 nm": 63, "633 nm": 66, "650 nm": 66}, "permittivity_at_633_nm": {"ε1": -9.7, "ε2": 11}, "interband_ε2": {"0.5 eV": 66, "0.75 eV": 46, "1 eV": 32, "1.25 eV": 21, "1.5 eV": 22, "2 eV": 11, "3 eV": 4.8, "5 eV": 6.2}, "plasmonic_quality_−ε1/ε2_at_633_nm": 0.85, "colour_CIELAB": {"L*": 83, "a*": -5, "b*": 21, "C*": 22}, "sunlight_absorbed_by_an_opaque_piece_percent": 36, "daylight_through_a_10_nm_film_percent": 43, "width_of_hyperbolic_range_eV": 0.0, "absorption_of_a_small_sphere_in_water_um2_per_um3": {"400 to 700 nm": 35, "700 to 1350 nm": 5.2}, "mean_interband_ε2_from_800_to_2500_nm": 35}, "ground_state": {"method": "r²SCAN", "program": "dft", "energy_above_hull_meV_per_atom": 68, "magnetic_order": "none"}, "notes_on_the_results": {"notes": ["The free electrons' plasma energy is 4.32 eV (4.9 across c and 2.9 along c). The plasmon is given for light polarised across c, where the crystal conducts best. That polarisation's ε₁ first rises through zero at 2.95 eV, but with an ε₂ of 5.2 that is too damped to count as a plasmon. The lowest zero that is sharp, or has little loss, is the plasmon at 11.96 eV.", "Up to 8 eV, the mean ε₂ of the transitions between bands has a local peak of 7.3 at 4.1 eV. For light polarised across c, the ε₂ of the transitions between bands is already over 1 at 0.3 eV, the lowest energy that is looked at, so no onset is given. A clear window, in which it stays under 1 just above the plasmon, is looked for only where the plasmon lies under 5 eV.", "At 633 nm, depending on the polarisation, it reflects 63% across c and 71% along c, a contrast of 8 points.", "Between 0.5 and 5 eV, a small sphere of it in water absorbs with its most prominent peak at 2.65 eV, where its cross-section for each volume is 57 μm² per μm³ and ε is −2.7 + 3.6i for the polarisation that absorbs most. The sphere's plasmon needs ε₁ near −3.5 and a small ε₂.", "From 5.10 eV to 5.18 eV, ε₁ is negative for one polarisation and positive for another. But to count as hyperbolic it has to be larger in size than ε₂ in both, and no such range is 0.05 eV wide. Within that stretch it comes nearest at 5.16 eV, where ε is 0.20 + 6.0i across c and −0.02 + 6.1i along c."]}, "run_times": {"this_property": ["r²SCAN single point with independent-particle optics (10 atoms, 294 k-points, 147-point k-mesh for the optics, 165 bands, k·p interpolation between the k-points): 1.8 min on 4 vCPUs (AMD EPYC)."]}}